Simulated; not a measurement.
{"formula": "K3EuGe3O8(OH)2", "space_group": "Pnma", "property": "band gap", "method": {"name": "HSE06, without phonons or spin–orbit coupling", "program": "dft", "known_error": "We have no test on trivalent europium, whose empty 4f level may set the gap, and in our tests on three chalcogenides of divalent europium, whose gaps start from 4f levels, HSE06 was 1 to 1.5 eV narrower than the measured gap."}, "notes": ["The least direct gap is taken within one spin.", "HSE06 with spin–orbit coupling isn't set up here for magnets.", "Spin–orbit coupling, which is left out, splits a partly filled f shell, and may change this gap markedly.", "Coordinates of k are in the reciprocal axes of the conventional cell.", "The remaining notes are on the crystal's structure and ground state.", "r²SCAN puts Eu's filled 4f levels too high, which narrows the gap of a compound of divalent Eu or closes it, and its volume can be 5% too small. It also binds trivalent Eu too weakly, by about 0.6 eV for each Eu atom beyond its usual error, in our test against measurement.", "r²SCAN can choose the wrong magnetic order, or give one to a crystal that really has none."], "caution": "The crystal's structure or ground state is in some doubt; see the notes after the results.", "values": {"band_gap_eV": 4.12, "gap_type": "indirect, but nearly direct", "valence_top_at": "Γ", "conduction_bottom_at": "zone-boundary point k = (0, 0, 0.5)", "least_direct_gap_eV": 4.14, "least_direct_gap_at": "zone-boundary point k = (0, 0, 0.5)", "band_gap_with_spin_orbit_eV": null}, "structure": {"cell": {"a": 13.729, "b": 13.684, "c": 6.09}, "sites": [["K", "4c", 0.1287, 0.25, 0.0744], ["K", "8d", 0.1321, 0.0187, 0.4129], ["Eu", "4c", 0.4567, 0.25, 0.9176], ["Ge", "4c", 0.2453, 0.25, 0.5806], ["Ge", "8d", 0.0989, 0.5974, 0.9112], ["O", "4c", 0.1206, 0.25, 0.5697], ["O", "4c", 0.2953, 0.25, 0.839], ["O", "8d", 0.0329, 0.6282, 0.1443], ["O", "8d", 0.0386, 0.6234, 0.6699], ["O", "8d", 0.1318, 0.0296, 0.9161], ["O", "8d", 0.2184, 0.6475, 0.9178], ["H", "8d", 0.0719, 0.0687, 0.8844]], "relaxed_in": "r²SCAN", "starting_structure": "a measured one from the Crystallography Open Database"}, "ground_state": {"method": "r²SCAN", "program": "dft", "energy_above_hull_meV_per_atom": 0, "band_gap_eV": 0.76, "magnetic_order": "ferromagnetic", "kind_of_order_is_decided_in_this_method": false}, "notes_on_the_results": {"notes": ["Both edges belong to the majority spin.", "The remaining notes are on the crystal's structure and ground state.", "Its Eu has a moment of about 6 μB, which marks it as trivalent, or nearly so. The real trivalent ion has no moment in its ground state, since its orbital moment, which is left out here, cancels its spin. r²SCAN also puts its one empty majority-spin 4f level at or just above the Fermi level, which closes any real gap or makes it far too narrow.", "The magnetic order is undecided, since the lowest states are too close to rank with confidence."]}, "run_times": {"this_property": ["HSE06 single point (76 atoms, 4 k-points, spin-polarised): 2.2 min on 32 vCPUs (Intel Xeon)."]}}